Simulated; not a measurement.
{"formula": "NbMn2", "space_group": "P6_3/mmc", "property": "relaxed structure and ground state", "method": {"name": "r²SCAN", "program": "dft", "in_general": "The crystal is relaxed with density functional theory in a plane-wave PAW code, using r²SCAN, a meta-GGA functional, with spin. DFT starts from a learned potential's guess (PET-MAD or PET-OMat) where that lies near the starting structure, and from the starting structure too where the guess goes far. A few collinear magnetic orders are tried wherever a moment survives, and the relaxation keeps the starting symmetry unless such an order lowers it. All this is at 0 K, for perfectly ordered crystals, without zero-point energy, spin–orbit coupling, a Hubbard U or long-range dispersion forces.", "caveats": ["In our tests r²SCAN made most magnetic metals' net moments too large, a few by over half. A weak moment can be several times too large, and even a large one may not be real."]}, "notes": ["In our tests r²SCAN made most magnetic metals' net moments too large, a few by over half. A weak moment can be several times too large, and even a large one may not be real."], "caution": "Some of these results are doubtful; see the notes after them.", "structure": {"cell": {"a": 5.028, "c": 8.046}, "sites": [["Nb", "4f", "1/3", "2/3", 0.069], ["Mn", "2a", 0, 0, 0], ["Mn", "6h", 0.8282, 0.6564, 0.25]], "relaxed_in": "r²SCAN", "starting_structure": "a calculated one from the Materials Project", "before_relaxation": {"space_group": "P6_3/mmc", "cell": {"a": 5.088, "c": 7.937}, "sites": [["Nb", "4f", "1/3", "2/3", 0.0601], ["Mn", "2a", 0, 0, 0], ["Mn", "6h", 0.8302, 0.6604, 0.25]]}}, "values": {"volume_Å3_per_atom": 14.68, "density_g_per_cm3": 7.65, "formation_energy_eV_per_atom": -0.055, "cohesive_energy_eV_per_atom": 4.35, "band_gap_eV": 0.0, "magnetic_order": "antiferromagnetic", "net_spin_moment_μB_per_formula_unit": 0.0, "largest_atomic_spin_moment_μB": 2.98}, "notes_on_the_results": {"notes": ["Relaxed NbMn₂: space group P6_3/mmc, 12 atoms in the primitive cell, 14.68 Å³ per atom, 7.65 g/cm³", "Neighbours: Nb has 12 Mn (6 at 2.91, 3 at 2.93 and 3 at 2.96 Å) and 4 Nb (1 at 2.91 and 3 at 3.11 Å). Mn1 has 6 Mn at 2.51 Å and 6 Nb at 2.96 Å [icosahedron]. Mn2 has 6 Mn (2 at 2.44, 2 at 2.51 and 2 at 2.59 Å) and 6 Nb (4 at 2.91 and 2 at 2.93 Å) [icosahedron].", "Formation energy: −0.055 eV per atom, from bcc Nb (space group Im-3m) and antiferromagnetic δ-Mn (space group Im-3m, lower in r²SCAN than its usual form).", "Cohesive energy: 4.35 eV per atom, from free atoms. The elements' own are Nb 6.43, Mn 3.23. The calculated values leave out spin–orbit coupling, which lowers the cohesive energy of this crystal by 0.02 eV per atom, to 4.33. That estimate has only the changes in the elements' own cohesive energies.", "Magnetism: antiferromagnetic, with no net moment. Spins are opposed in 2/3 of the Mn2–Mn2 pairs at 2.44 Å and in all of the Mn1–Mn2 pairs at 2.51 Å. The moments within atomic spheres, whose radii are about 0.4 of each atom's shortest bond and so grow with it, are Mn1 ±2.90, Mn2 ±2.98 μB.", "This is the lowest state found from 31 collinear starts. On the structure relaxed from parallel spins, rougher runs with fewer k-points give the states these energies in meV per Mn, by the share of pairs that are opposed: this order (2/3 of Mn2–Mn2 at 2.45 Å, all of Mn1–Mn2 at 2.46 Å and none of Mn2–Mn2 at 4.21 Å), −47; 2/3 of Mn2–Mn2 at 2.45 Å, 2/3 of Mn1–Mn2 at 2.46 Å and 1/3 of Mn2–Mn2 at 4.21 Å, −0.6; none of Mn2–Mn2 at 2.45 Å, all of Mn1–Mn2 at 2.46 Å and none of Mn2–Mn2 at 4.21 Å, 0. With each relaxed and with the full k-points, this state lies 92 meV per Mn below the state that parallel spins led to. Some spins of a parallel start turned over by themselves, so there is no relaxed parallel state to compare with. The list leaves out further states, from +0.1 up.", "By our own fit to the orders' energies, the couplings compete. So a non-collinear order, which this search leaves out, may be lower.", "This order strains the crystal by up to 1.3% and shifts atoms by up to 0.08 Å, which is averaged out in the structure above.", "Band gap (r²SCAN): none, so it is a metal. The density of states at the Fermi level, averaged over about 0.1 eV, is 0.78 per eV per atom."], "on_the_method": {"caveats": ["By our own fit to the orders' energies, the couplings compete. So a non-collinear order, which this search leaves out, may be lower."]}}, "run_times": {"this_calculation": ["r²SCAN single point, 4 runs (12 atoms, spin-polarised): from 16 s (75 k-points) to 1.7 min (240 k-points, light settings) on 4 vCPUs, summing to 3.8 min.", "r²SCAN single point (12 atoms, 245 k-points, spin-polarised, light settings): 62 s on 16 vCPUs (AMD EPYC).", "r²SCAN relaxation, with its SCF unconverged (12 atoms, 320 k-points, spin-polarised, 2 steps): 80 s on 16 vCPUs (AMD EPYC).", "r²SCAN relaxation (12 atoms, 320 k-points, spin-polarised, 12 steps): 9.3 min on 16 vCPUs (AMD EPYC).", "r²SCAN single point, 17 runs (12 atoms, light settings): from 17 s (240 k-points, spin-polarised) to 2.5 min (245 k-points, spin-polarised) on 4 vCPUs, summing to 16 min.", "r²SCAN single point, 15 runs (spin-polarised): from 12 s to 41 s (both of those: 12 atoms, 245 k-points, light settings) on 16 vCPUs, summing to 5.7 min.", "r²SCAN relaxation, 4 runs (spin-polarised): from 31 s (12 atoms, 320 k-points, 7 steps) to 82 s (12 atoms, 320 k-points, 8 steps) on 16 vCPUs, summing to 3.2 min.", "r²SCAN single point with band energies (24 atoms, 240 k-points, bands at 137 k-points, spin-polarised): 69 s on 16 vCPUs (Intel Xeon).", "Together these used 7.1 vCPU-hours."]}}